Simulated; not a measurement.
{"formula": "YScCu3", "space_group": "Cmcm", "property": "electric field gradients and quadrupole couplings", "method": {"name": "r²SCAN", "program": "dft", "known_error": "In our tests on 74 crystals, 83 quadrupole couplings of various elements lay typically 10% from the measured ones, and within 25% four times in five, though small ones can be far off."}, "notes": ["The gradients are for atoms at rest. Vzz is the tensor's principal value of largest size. A coupling is the size of eQVzz/h, for the isotope's tabulated quadrupole moment Q (Stone, IAEA, INDC(NDS)-0833, 2021). A site's number counts its element's sites in the structure's order."], "caution": "Some of these results are doubtful; see the notes after them.", "structure": {"cell": {"a": 3.499, "b": 24.509, "c": 4.193}, "sites": [["Y", "4c", 0, 0.0751, 0.25], ["Sc", "4c", 0, 0.7924, 0.25], ["Cu", "4c", 0, 0.3765, 0.25], ["Cu", "4c", 0, 0.4753, 0.25], ["Cu", "4c", 0, 0.6786, 0.25]], "relaxed_in": "r²SCAN", "starting_structure": "a calculated one from the Alexandria database"}, "values": {"sites": {"Y": {"Vzz_1e21_V_per_m2": 1.32, "asymmetry": 0.15}, "Sc": {"Vzz_1e21_V_per_m2": -1.3, "asymmetry": 0.17, "isotope": "45Sc", "quadrupole_coupling_size_MHz": 6.92, "highest_NQR_line_MHz": 1.48}, "Cu1": {"Vzz_1e21_V_per_m2": 6.23, "asymmetry": 0.09, "Vzz_axis": "along a", "isotope": "63Cu", "quadrupole_coupling_size_MHz": 33.2, "highest_NQR_line_MHz": 16.6}, "Cu2": {"Vzz_1e21_V_per_m2": 5.79, "asymmetry": 0.02, "Vzz_axis": "along a", "isotope": "63Cu", "quadrupole_coupling_size_MHz": 30.8, "highest_NQR_line_MHz": 15.4}, "Cu3": {"Vzz_1e21_V_per_m2": -4.49, "asymmetry": 0.93, "Vzz_axis": "along c", "isotope": "63Cu", "quadrupole_coupling_size_MHz": 23.9, "highest_NQR_line_MHz": 13.6}}}, "ground_state": {"method": "r²SCAN", "program": "dft", "energy_above_hull_meV_per_atom": 30, "magnetic_order": "none"}, "notes_on_the_results": {"notes": ["By Löwdin's projections, Cu1's d orbitals hold 9.71 electrons, and dxy + dx²−y² − (dxz + dyz)/2 − dz² is −0.01, with z along the axis of Vzz; Cu2's d orbitals hold 9.73 electrons, and dxy + dx²−y² − (dxz + dyz)/2 − dz² is −0.02, with z along the axis of Vzz; Cu3's d orbitals hold 9.71 electrons, and dxy + dx²−y² − (dxz + dyz)/2 − dz² is +0.01, with z along the axis of Vzz. These counts move charge from anions to cations, so they compare only between sites with like neighbours, and to about 0.03 electron. A positive imbalance makes Vzz more positive, but uneven p orbitals, which aren't counted, often outweigh it.", "At Y and Sc, a coarser mesh of k-points may change the gradient by up to a quarter, or by 0.04 × 10²¹ V/m² where it is small.", "Where the asymmetry is near 1, Vzz's sign and axis say little."]}, "run_times": {"this_property": ["r²SCAN single point with electric field gradients, 2 runs (10 atoms): 14 s (1,404 k-points) and 22 s (2,500 k-points) on 16 vCPUs (AMD EPYC).", "r²SCAN single point (10 atoms, 540 k-points): 98 s on 4 vCPUs (Intel Xeon).", "Together these used 16 vCPU-minutes."]}}